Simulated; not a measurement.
{"formula": "AlTi4N3", "space_group": "P6_3/mmc", "property": "a first look at the mean thermal expansion and, from orthorhombic up, each axis's", "method": {"name": "quasi-harmonic phonons in a learned potential, starting from the crystal as relaxed in r²SCAN", "program": "the learned potential PET-OMAD", "settings": {"potential": "PET-OMAD"}, "run_in": "PET-OMAD", "by_quantity": ["bulk modulus: PET-OMAD, Reuss's bound at 300 K, on a structure that the potential relaxed and DFT didn't", "Grüneisen parameter: PET-OMAD, quasi-harmonic to first order, on a structure that the potential relaxed and DFT didn't, at 300 K", "heat capacity: PET-OMAD, quasi-harmonic to first order, at constant pressure, on a structure that the potential relaxed and DFT didn't, at 300 K", "linear thermal expansion: PET-OMAD, quasi-harmonic to first order, on a structure that the potential relaxed and DFT didn't, at 300 K; a mean over directions", "mean linear thermal expansion: PET-OMAD, quasi-harmonic to first order, on a structure that the potential relaxed and DFT didn't; a mean over directions"], "in_general": "The potential, not DFT, relaxes the crystal, whose phonons are calculated with it pulled and pushed. Grüneisen's relation gives the expansion, at the volume of 0 K. A potential's phonons can change erratically with strain. Which axis expands most is often wrong. The potential gives the forces and stresses. Our own scripts relax the crystal and take its compliance and force constants by finite differences, phonopy interpolates those, and the scripts sum over the modes.", "caveats": ["The phonons are on a dense mesh, with the crystal pulled and pushed a little. The axes are those of its cell in P6_3/mmc, with a = 2.96 and c = 23.26 Å. The values along them are very unsure: the length of our pulls alone can part two equivalent directions by 10 × 10⁻⁶/K, as it did when hcp Zr was treated as orthorhombic.", "In our test PET-OMAD ranked the axes rightly for only 11 of 22 crystals. It leaves out electrons, spins, defects, melting and other changes of phase, and any anharmonicity beyond the modes' shift with strain.", "This first-order formula was chosen here over the full quasi-harmonic one because it matched measured expansions better, and this crystal may have been among those compared."]}, "notes": ["Thermal expansion, quasi-harmonic to first order, in the learned potential PET-OMAD, which learned PBEsol. The potential itself relaxed the crystal, to 11.06 Å³ per atom, and every value here is for that structure, which DFT didn't relax. The phonons are on a dense mesh, with the crystal pulled and pushed a little. The axes are those of its cell in P6_3/mmc, with a = 2.96 and c = 23.26 Å. The values along them are very unsure: the length of our pulls alone can part two equivalent directions by 10 × 10⁻⁶/K, as it did when hcp Zr was treated as orthorhombic. In our test PET-OMAD ranked the axes rightly for only 11 of 22 crystals. It leaves out electrons, spins, defects, melting and other changes of phase, and any anharmonicity beyond the modes' shift with strain."], "values": {"mean_linear_thermal_expansion_at_300_K_by_a_learned_potential_in_10⁻⁶/K": 7.6, "mean_linear_thermal_expansion_from_300_to_1000_K_by_a_learned_potential_in_10⁻⁶/K": 9.0, "mean_Grüneisen_parameter_at_300_K_by_a_learned_potential": 1.5, "thermal_pressure_coefficient_at_300_K_by_a_learned_potential_in_MPa/K": 4.22, "Reuss_bulk_modulus_at_300_K_by_a_learned_potential_in_GPa": "183.3 (and 190.3 at 0 K without vibrations)", "heat_capacity_at_constant_pressure_at_300_K_by_a_learned_potential_in_J/(K·mol_of_atoms)": 19.1, "thermal_expansion_along_a_at_300_K_by_a_learned_potential_in_10⁻⁶/K": 9.8, "thermal_expansion_along_b_at_300_K_by_a_learned_potential_in_10⁻⁶/K": 9.8, "thermal_expansion_along_c_at_300_K_by_a_learned_potential_in_10⁻⁶/K": 3.2}, "structure": {"cell": {"a": 2.98, "c": 23.405}, "sites": [["Al", "2c", "1/3", "2/3", 0.25], ["Ti", "4e", 0, 0, 0.1544], ["Ti", "4f", "1/3", "2/3", 0.0539], ["N", "2a", 0, 0, 0], ["N", "4f", "1/3", "2/3", 0.6052]], "relaxed_in": "r²SCAN", "starting_structure": "a measured one from the Crystallography Open Database"}, "notes_on_the_results": {"notes": ["At 300 K the mean linear coefficient is 7.6 × 10⁻⁶/K: 9.8 across c and 3.2 along c. The mean coefficient is 2.6 at 100 K, 5.9 at 200 K, 8.4 at 400 K, 8.9 at 500 K, 9.3 at 700 K, 9.6 at 1000 K and 9.7 at 1300 K, and averages 9.0 from 300 to 1000 K. The modes and the stiffness are kept as at 0 K, so a real crystal's coefficient usually rises further when hot.", "At 300 K the coefficient is the mean Grüneisen parameter, 1.50, times the heat capacity, 2.82 J/(K cm³), over three times the bulk modulus, 185.6 GPa by Reuss's bound, all at the volume that zero-point motion gives at 0 K. The first two multiply to the thermal pressure coefficient, by which the pressure rises at fixed volume: 4.22 MPa/K.", "The lowest third of the modes, at 207 cm⁻¹ on average and with 72% of their kinetic energy on Ti, have a Grüneisen parameter of 1.51, and add 3.1 × 10⁻⁶/K to the mean coefficient. For the middle third (324 cm⁻¹, 71% on Ti) those are 1.62 and 2.9, and for the highest (585 cm⁻¹, 93% on N) 1.28 and 1.5.", "If the cell were held, the thermal pressure would grow by 4.72 across c and 3.26 along c, in MPa/K. The compliances that turn that into strain, at the volume of 0 K, are S₁₁ + S₁₂ = 2.74, S₁₃ = −0.98 and S₃₃ = 3.82 per TPa.", "Zero-point motion changes the static crystal's volume by +0.76%, and warming to 300 K by a further +0.36%. That takes the bulk modulus from the static crystal's 190.3 GPa to 183.3. The heat capacity at 300 K is 18.9 J/(K·mol of atoms) at constant volume, and 19.1 at constant pressure."]}, "run_times": {"this_calculation": ["The learned potential PET-OMAD, relaxation (16 atoms): 11 s on 4 vCPUs (Intel Xeon).", "The learned potential PET-OMAD, relaxation, and quasi-harmonic phonons in supercells (16-atom unit cell): 4.5 min on 4 vCPUs (Intel Xeon).", "Together these used 19 vCPU-minutes."]}}